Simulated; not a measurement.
{"formula": "Bi2O3", "space_group": "Pccn", "property": "point defect", "of": {"defect": "N on O's site", "site": ["O", "8e", 0.1256, 0.0575, 0.8343]}, "method": {"name": "r²SCAN supercell at one k-point, searched from several starting structures in PBEsol, corrected for its size, and set against HSE06's band edges", "program": "VASP 6.6.1, with our DFT code for the band edges and the permittivity, and pydefect 0.10.1 for the correction", "known_error": "Twenty-four acceptors' levels were 0.26 eV from measured ones on average, and mostly too deep; formation energies were 0.5 eV off for Schottky and Frenkel pairs, nearly all in halides, and a like calculation of neutral oxygen vacancies was 0.8 eV off."}, "caution": "Some of these results are doubtful; see the notes after them.", "values": {"host_band_gap_eV": 3.27, "stable_charges": null, "transition_levels": [{"charges": "+3/+2", "above_valence_band_eV": 1.28, "below_conduction_band_eV": 1.99}, {"charges": "+2/+1", "above_valence_band_eV": null, "below_conduction_band_eV": null}, {"charges": "+1/-1", "above_valence_band_eV": null, "below_conduction_band_eV": null}], "formation_energy_with_fermi_level_at_valence_band_top_eV": {"+3": -0.83, "+2": 0.45, "+1": null, "0": 3.39, "-1": 4.64}, "formation_energy_with_fermi_level_in_mid_gap_eV": null, "growth_for_these_energies": {"favours_the_defect": "most", "chemical_potentials_from_elements_at_0_K_eV": {"N": -1.03, "O": -2.13}, "in_equilibrium_with": ["elemental Bi", "N₂ gas at 1000 K and 1 bar"]}, "unpaired_electrons": {"+3": 2, "+2": 1, "+1": 0, "-1": 0}, "capture_of_a_carrier": {"charge_before": 0, "captures": "electron", "zero_phonon_line_eV": 2.03, "relaxation_energy_eV": 0.82, "mean_phonon_energy_meV": 38, "huang_rhys_factor": 21.3, "classical_barrier_to_nonradiative_capture_eV": 0.44, "emission_peak_if_radiative_eV": 1.21, "emission_width_at_300_K_eV": 0.53}}, "structure": {"cell": {"a": 5.118, "b": 12.689, "c": 5.602}, "sites": [["Bi", "8e", 0.0418, 0.1261, 0.1823], ["O", "4c", 0.25, 0.25, 0.4902], ["O", "8e", 0.1256, 0.0575, 0.8343]], "relaxed_in": "r²SCAN", "starting_structure": "a measured one from the Crystallography Open Database"}, "ground_state": {"method": "r²SCAN", "program": "our DFT code", "energy_above_hull_meV_per_atom": 0, "magnetic_order": "none"}, "notes_on_the_results": {"notes": ["Charges from +3 to −1 were calculated, in a supercell of 80 atoms whose images lie 11.2 Å apart. There, at one mean-value k-point, away from Γ, VASP relaxed 17 defect structures with PBEsol, and then, with r²SCAN, the best at each charge that the defect held. A relaxation stops, often at its first step in the second functional, once it is predicted to gain under 4 meV more in the first or 8 meV in the second, and that gain is counted. One that runs out of steps may have up to 50 meV left. The size correction (after Kumagai and Oba) uses a static permittivity of 15 to 63 by axis. Of two sites it is on the one that is lowest at a charge of −1, by 0.25 eV in PBEsol. Its other charges were started only there, and on another site its levels may differ.", "Aligned by the mean electrostatic potential, HSE06's valence-band top lies 0.44 eV below r²SCAN's, and its conduction-band bottom 0.17 eV above r²SCAN's, whose gap is 2.67 eV with the supercell's settings. These values leave out spin–orbit coupling, which narrows the ground state's gap by 0.09 eV. Unless it is said below, a deep level stays put while those edges move, so its depth changes by that edge's shift.", "At a charge of −1, it has 3 Bi at 2.13 to 2.30 Å, where O had 3 Bi at 2.09 to 2.48 Å. At a charge of +2, with one unpaired electron and 65% of the atoms' spin on one N, it has 1 O at 1.35 Å and 2 Bi at 2.23 to 2.66 Å, where O had 3 Bi at 2.09 to 2.48 Å (of which 1 Bi is now 2.98 Å away), and one O atom has moved 1.7 Å towards the defect's site. At a charge of +3, with two unpaired electrons and 81% of the atoms' spin on one N and one O, it has 1 O at 1.26 Å, where O had 3 Bi at 2.09 to 2.48 Å (of which 3 Bi are now 2.32 to 3.25 Å away), and lies 0.3 Å off the site, and one O atom has moved 1.8 Å towards the defect's site.", "At a charge of +1 it or the atoms near it can rearrange, but the best such structure that was found misses being stable by 0.22 eV where it comes nearest: it has 1 O at 1.45 Å and 2 Bi at 2.18 to 2.25 Å, where O had 3 Bi at 2.09 to 2.48 Å (of which 1 Bi is now 3.79 Å away), and lies 1.2 Å off the site.", "At a charge of 0 the defect can capture an electron from the conduction-band bottom, which frees 2.03 eV. The atoms then move, by 4.4 amu^½ Å in mass-weighted distance, and give 0.82 eV to phonons, so the emission peaks at 1.21 eV. Of that relaxation, 0.27 eV is the correction for the cell's size, mostly for the ions' polarisation beyond it. The motion and its forces are only those within the cell. By the forces that set off that motion, the phonons' mean energy is 38 meV, and so the Huang–Rhys factor is 21. That makes the band 0.42 eV wide at half its height in the cold, and 0.53 eV at 300 K. The two states' parabolas cross 0.44 eV up, which is the classical barrier to capture without light. Any error in HSE06's gap passes into these energies. This capture is at the level (0/−1), 1.25 eV above the valence-band top and 2.03 eV below the conduction-band bottom. That isn't among the levels above, since the state at a charge of 0 misses being stable by 0.15 eV where it comes nearest. In that state, with one unpaired electron and 68% of the atoms' spin on one N, it has 3 Bi at 2.19 to 2.48 Å and 1 O at 2.67 Å, where O had 3 Bi at 2.09 to 2.48 Å and 1 O at 2.67 Å. Stiff modes rule the phonons' mean energy, so the Huang–Rhys factor is a lower bound. In our tests in GaN, this method's emission peaks were 0.15 to 0.9 eV too low.", "The closed shell at a charge of +1 came out unstable beside a stable open one, from whose structure it wasn't started. So a lower form or spin of it may have been missed, and its energy and levels aren't settled. That charge may be the lowest in mid-gap, so the energy there isn't settled.", "These numbers aren't settled, and are only for information. The charges that came out stable are +3, +2 and −1. With the Fermi level at the valence-band top, the formation energy came out at 2.07 eV at a charge of +1. Counted from the valence-band top, the runs put the level (+2/−1) at 1.40 eV. In mid-gap the formation energy came out at 3.00 eV.", "N₂ and O₂ are taken as no richer than at 1000 K and 1 bar, and all else is at 0 K. With the Fermi level less than 0.28 eV above the valence-band top its energy is below zero, so it would form until it had pushed the Fermi level back.", "No charge more positive than +3 was calculated, though it may reach one, so a level may be missing, and the formation energy too high. Each charge's spin was chosen in PBEsol, at a k-point that splits degenerate levels, so a higher one may be the true one. Only the nearest neighbours are listed, so longer bonds may be left out. In such a compound of Bi, HSE06's gap may be too wide as well as too narrow, and the levels' depths err with it. The edges' error also passes into the formation energies of charged states, and of those with a shallow or localised carrier.", "Another form of this crystal is 3 meV per atom lower, so this one may be unstable to a distortion that this supercell can't hold.", "The remaining notes are on the crystal's structure and ground state.", "Without spin–orbit coupling, a wide gap in r²SCAN of an oxide of Bi is typically within about 10% of the measured edge of absorption."]}, "run_times": {"this_property": ["Our DFT code, r²SCAN single point (20 atoms, 24 k-points): 14 s on 4 vCPUs (AMD EPYC).", "Our DFT code, HSE06 single point (20 atoms, 24 k-points): 51 s on 16 vCPUs (AMD EPYC).", "Our DFT code, r²SCAN single point with band energies (20 atoms, 64 k-points, bands at 4 k-points): 18 s on 4 vCPUs (AMD EPYC).", "Our DFT code, r²SCAN DFPT Γ-point phonons, permittivity and Born charges with their ground state (20 atoms, 48 k-points, further k-points of its own for the field's response): 1.7 min on 16 vCPUs (AMD EPYC).", "Our DFT code, r²SCAN DFPT Γ-point phonons with their ground state (20 atoms, 168 k-points): 2.4 min on 16 vCPUs (AMD EPYC).", "pydefect, finite-size charge corrections, 20 runs: 2 to 3 s each on 4 vCPUs, summing to 51 s.", "Its runs, timed or not, include those on the perfect crystal, and any on an element, but not those behind its hull of competing phases."]}}